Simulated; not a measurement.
{"material": "amorphous SiO₂/largely crystalline HfO₂ with an oxide layer of 75% Ce and 25% Ta", "family": "dipole layers between amorphous silica and largely crystalline hafnia", "design": {"dopant": "Ce", "codopant": "Ta", "share": 25}, "added_cations_1e14_per_cm2": {"Ce": 5.44, "Ta": 1.81}, "method": "Learned potentials made this structure. NEP89 quenched the two films, and PET-MAD relaxed them, and then, with every mass set to 25 u, melted the middle of the stack at 5000 K, held it at 3200 K for 4.5 ps, cooled it to 1400 K in 9 ps and then to 100 K, and relaxed it. r²SCAN at 500 eV (PAW, Γ point, dipole correction) then relaxed it for up to 12 steps, towards 0.12 eV/Å. Atoms tagged 0 stayed where the potentials put them, and those tagged 2 moved as one body. The undoped stacks' and crystalline oxides' values were calculated beforehand in the DFT code, with the same PAW files. A threshold shift is the vacuum step of a blank, which is the same stack with a layer of HfO₂, less this stack's.", "check_against_measurements": "This method missed its check: for six elements, differences between mean shifts were 0.32 V off, where 0.25 was allowed and predicting no change gives 0.44. That supports a large change's direction, and not its size. The other quantities are unchecked. No measured shift was compared for Ce.", "limits": "There is no silicon channel, gate metal or fixed charge, and the layer was put at the interface by hand. The potentials have no explicit long-range electrostatics. PET-MAD's energies favour large dipoles more than r²SCAN's do, so it probably exaggerates differences between layers. The slab's free faces can set its gap. The melt's height is fixed by an assumed volume for each oxide, which the added thickness mostly repeats.", "note": "This is one small glass. Its step scatters from glass to glass by 0.6 to 1.2 V, depending on the layer, so only the mean of many is a prediction. A state's shares are as the DFT code divides it among the atoms, and another division would give other shares.", "zero_of_the_shifts": "The blank only adds HfO₂ to HfO₂, which should shift nothing, yet its vacuum step lies 0.26 ± 0.05 V from that of the stack with no layer, for an unknown cause. So the zero of these shifts is unsure by about that much, and those from the blank were mostly more negative than the measured ones.", "threshold_shift_of_all_cells_V": {"mean": -0.373, "standard_error": 0.055, "cells": 120, "mean_from_the_stack_with_no_layer": -0.098}, "r2SCAN": {"vacuum_step_hafnia_less_silica_eV": -1.494, "slab_gap_eV": 1.448, "highest_filled_state_shares": {"O": 0.94, "Si": 0.05, "Hf": 0.0, "Ce": 0.01, "Ta": 0.0}, "lowest_empty_state_shares": {"O": 0.04, "Si": 0.0, "Hf": 0.0, "Ce": 0.96, "Ta": 0.0}, "threshold_shift_V": -0.095, "largest_force_left_eV_per_angstrom": 0.161, "dopants": {"Ce": {"effective_coordination_number": 4.56, "oxygen_bond_angstrom": 2.21, "share_of_its_oxygens_on_Si": 0.35, "share_of_its_oxygens_on_Hf": 0.62}, "Ta": {"effective_coordination_number": 4.78, "oxygen_bond_angstrom": 1.928, "share_of_its_oxygens_on_Si": 0.3, "share_of_its_oxygens_on_Hf": 0.7}}, "Si_O_Si_bridges": 39, "oxygens_on_one_Si": 18, "O_O_bonds": 0}, "structure_from_the_learned_potentials": {"cell_angstrom": [10.5, 10.5, 30.0], "elements": "O Si O O Si O O O O O O O Si Si O O Si Si O O Si O O O O O O Si Si O Si Si O Si Si Si O Si O O O Si Si O O O O O Si Si O O Si Si O O O O O O Si O O O O Si O O O O Si O O O O Hf O O Hf O O O O O O O Hf O O O O O O Hf O O O O Hf O O O Hf Hf O O Hf Hf O O O O O O O O Hf O Hf O Hf Hf O Hf O Hf O Hf O Hf Hf O Hf O O Hf O Hf Hf O O Hf O Hf O O Ce O O O Ta O O Ce O O O O O Ta Ce Ce Ce Ce O O O O O", "tags": "1110101000100111000001001001111110110001010111110001001000010100101100101222221122111122212121221122121111222111111212221222212121112121222112111111111111111111111111111", "positions_angstrom": [[3.901, 4.134, 10.818], [1.897, 1.878, 13.092], [10.288, 1.519, 10.205], [10.174, 3.996, 5.446], [2.602, 5.946, 17.493], [6.128, 1.006, 5.924], [4.931, 1.991, 9.72], [4.032, 7.667, 8.548], [0.287, 7.834, 7.762], [8.171, 8.088, 8.112], [5.397, 0.298, 12.889], [9.475, 1.37, 5.838], [5.433, 10.312, 6.819], [3.758, 3.181, 9.494], [9.787, 8.589, 10.089], [0.083, 8.022, 12.461], [9.619, 8.668, 8.512], [2.504, 10.096, 7.08], [2.319, 4.42, 5.825], [2.261, 8.677, 6.278], [0.765, 8.012, 6.218], [6.878, 6.821, 10.193], [1.303, 0.606, 6.707], [10.314, 9.224, 5.607], [8.002, 8.189, 12.054], [5.412, 8.695, 6.501], [7.575, 3.194, 5.748], [6.14, 6.782, 14.397], [4.096, 10.226, 12.159], [2.714, 2.987, 13.975], [7.326, 6.752, 11.751], [9.03, 1.258, 11.194], [10.452, 4.064, 9.946], [4.936, 7.294, 7.244], [5.968, 4.019, 15.657], [0.847, 2.748, 10.367], [6.409, 2.52, 8.051], [6.594, 1.3, 9.112], [6.242, 6.45, 7.691], [2.231, 2.515, 9.559], [8.523, 5.543, 8.67], [9.43, 8.792, 11.649], [10.264, 0.127, 6.491], [7.716, 1.11, 10.192], [8.767, 2.391, 12.292], [2.831, 0.774, 12.317], [5.334, 5.391, 14.846], [6.012, 6.672, 12.741], [9.132, 2.937, 6.155], [0.816, 5.0, 6.079], [6.099, 10.469, 8.302], [2.377, 8.004, 10.719], [6.217, 2.586, 6.426], [9.75, 4.507, 8.544], [1.177, 2.793, 11.95], [9.269, 3.171, 7.759], [0.504, 5.069, 7.677], [4.152, 6.164, 6.367], [0.719, 6.55, 5.514], [4.293, 9.655, 10.627], [3.755, 4.588, 6.598], [3.613, 8.884, 13.021], [2.544, 9.824, 8.672], [3.454, 4.271, 8.161], [4.0, 10.363, 15.83], [7.463, 6.754, 8.684], [5.648, 4.347, 17.167], [9.33, 10.37, 11.971], [3.888, 0.28, 6.678], [4.923, 3.544, 6.099], [3.34, 8.75, 9.622], [9.679, 10.195, 7.954], [1.397, 0.729, 20.515], [2.787, 2.463, 22.533], [0.061, 2.455, 22.728], [4.191, 7.704, 23.024], [2.819, 0.706, 24.484], [8.071, 0.707, 24.485], [10.381, 4.116, 19.166], [0.854, 1.282, 14.202], [0.055, 5.951, 22.733], [8.065, 4.206, 24.499], [1.384, 4.264, 20.577], [9.186, 4.266, 20.878], [2.412, 4.616, 16.606], [8.351, 5.559, 12.088], [9.438, 4.202, 23.024], [2.815, 4.203, 24.494], [0.38, 0.7, 24.543], [8.372, 10.276, 14.952], [2.779, 5.949, 22.536], [3.743, 5.903, 18.744], [8.028, 5.949, 22.538], [7.836, 5.953, 20.429], [8.038, 2.465, 22.538], [0.062, 9.45, 22.725], [3.873, 0.693, 20.801], [3.969, 7.577, 20.902], [1.529, 2.454, 24.116], [8.068, 7.702, 24.489], [1.402, 7.672, 20.515], [5.627, 7.709, 24.554], [3.473, 8.61, 15.301], [10.498, 0.753, 18.998], [1.213, 2.532, 18.744], [1.289, 6.034, 18.537], [4.191, 4.206, 23.023], [6.78, 2.457, 24.121], [5.308, 9.454, 22.732], [10.004, 4.48, 14.542], [9.19, 2.439, 19.025], [6.324, 3.821, 12.745], [6.61, 7.744, 20.905], [5.391, 8.085, 14.952], [6.684, 0.623, 20.522], [0.377, 7.703, 24.548], [5.263, 4.156, 19.109], [5.631, 0.706, 24.546], [9.443, 7.7, 23.021], [5.624, 4.206, 24.552], [7.892, 9.49, 20.413], [4.197, 0.707, 23.02], [2.816, 7.702, 24.491], [6.775, 5.955, 24.124], [5.312, 2.458, 22.731], [7.768, 2.402, 20.434], [5.304, 5.957, 22.737], [2.503, 9.472, 20.348], [2.786, 9.453, 22.535], [2.492, 5.941, 20.47], [10.403, 7.842, 18.925], [6.411, 0.67, 16.945], [1.528, 9.45, 24.116], [7.67, 6.722, 14.882], [8.038, 9.453, 22.536], [2.581, 2.456, 20.35], [0.374, 4.201, 24.55], [9.448, 0.702, 23.018], [6.778, 9.454, 24.118], [3.935, 4.268, 20.848], [10.049, 7.684, 16.849], [1.524, 5.95, 24.12], [1.614, 8.6, 14.451], [8.328, 4.012, 13.312], [9.139, 5.906, 18.814], [9.202, 0.668, 20.873], [10.201, 9.909, 15.432], [6.444, 2.506, 18.902], [0.143, 0.92, 16.87], [2.638, 6.187, 13.057], [1.994, 7.799, 12.626], [3.963, 9.145, 18.941], [3.903, 2.571, 18.842], [5.24, 0.686, 18.742], [6.698, 4.245, 20.607], [2.942, 7.288, 16.693], [7.567, 4.036, 15.29], [10.196, 4.115, 17.107], [1.189, 9.458, 18.738], [5.333, 7.744, 19.479], [6.025, 0.503, 15.003], [1.078, 3.046, 15.858], [9.147, 5.782, 16.178], [4.372, 4.249, 12.867], [5.325, 2.695, 15.013], [9.181, 7.702, 20.75], [9.187, 9.547, 18.849], [6.275, 6.156, 18.981], [6.486, 9.098, 18.845]]}, "structure_after_r2SCAN": {"cell_angstrom": [10.5, 10.5, 30.0], "elements": "O Si O O Si O O O O O O O Si Si O O Si Si O O Si O O O O O O Si Si O Si Si O Si Si Si O Si O O O Si Si O O O O O Si Si O O Si Si O O O O O O Si O O O O Si O O O O Si O O O O Hf O O Hf O O O O O O O Hf O O O O O O Hf O O O O Hf O O O Hf Hf O O Hf Hf O O O O O O O O Hf O Hf O Hf Hf O Hf O Hf O Hf O Hf Hf O Hf O O Hf O Hf Hf O O Hf O Hf O O Ce O O O Ta O O Ce O O O O O Ta Ce Ce Ce Ce O O O O O", "tags": "1110101000100111000001001001111110110001010111110001001000010100101100101222221122111122212121221122121111222111111212221222212121112121222112111111111111111111111111111", "positions_angstrom": [[3.938, 4.105, 10.787], [2.042, 1.759, 12.911], [10.374, 1.514, 10.006], [10.174, 3.996, 5.446], [3.156, 5.691, 17.111], [6.128, 1.006, 5.924], [4.971, 1.969, 9.731], [4.032, 7.667, 8.548], [0.287, 7.834, 7.762], [8.171, 8.088, 8.112], [5.52, 0.306, 12.663], [9.475, 1.37, 5.838], [5.433, 10.312, 6.819], [3.8, 3.168, 9.46], [9.878, 8.543, 10.081], [0.165, 8.184, 12.56], [9.619, 8.668, 8.512], [2.504, 10.096, 7.08], [2.319, 4.42, 5.825], [2.261, 8.677, 6.278], [0.765, 8.012, 6.218], [6.807, 6.969, 10.137], [1.303, 0.606, 6.707], [10.314, 9.224, 5.607], [8.065, 8.349, 11.989], [5.412, 8.695, 6.501], [7.575, 3.194, 5.748], [6.427, 6.821, 14.343], [4.214, 10.164, 12.01], [2.987, 2.774, 13.769], [7.396, 6.919, 11.636], [9.136, 1.273, 11.013], [10.488, 4.062, 9.937], [4.936, 7.294, 7.244], [6.363, 3.975, 15.326], [0.91, 2.734, 10.274], [6.409, 2.52, 8.051], [6.594, 1.3, 9.112], [6.242, 6.45, 7.691], [2.29, 2.491, 9.482], [8.523, 5.543, 8.67], [9.537, 8.863, 11.62], [10.264, 0.127, 6.491], [7.776, 1.074, 10.115], [8.898, 2.456, 12.053], [2.902, 0.641, 12.082], [5.651, 5.398, 14.74], [6.177, 6.776, 12.708], [9.132, 2.937, 6.155], [0.816, 5.0, 6.079], [6.099, 10.469, 8.302], [2.405, 8.041, 10.71], [6.217, 2.586, 6.426], [9.75, 4.507, 8.544], [1.244, 2.705, 11.862], [9.269, 3.171, 7.759], [0.504, 5.069, 7.677], [4.152, 6.164, 6.367], [0.719, 6.55, 5.514], [4.419, 9.569, 10.514], [3.755, 4.588, 6.598], [3.787, 8.848, 12.956], [2.544, 9.824, 8.672], [3.454, 4.271, 8.161], [4.268, 10.437, 15.727], [7.463, 6.754, 8.684], [6.245, 4.12, 16.878], [9.498, 10.451, 11.856], [3.888, 0.28, 6.678], [4.923, 3.544, 6.099], [3.361, 8.745, 9.579], [9.679, 10.195, 7.954], [1.969, 0.483, 20.126], [3.358, 2.207, 22.118], [0.632, 2.199, 22.313], [4.762, 7.449, 22.608], [3.39, 0.45, 24.069], [8.642, 0.451, 24.07], [10.928, 3.882, 18.678], [1.118, 1.1, 14.07], [0.626, 5.696, 22.317], [8.636, 3.95, 24.084], [1.93, 3.987, 20.108], [9.757, 4.023, 20.44], [3.136, 4.306, 16.301], [8.503, 5.768, 11.732], [10.009, 3.946, 22.609], [3.386, 3.948, 24.079], [0.952, 0.444, 24.128], [8.588, 10.171, 14.599], [3.35, 5.693, 22.121], [4.293, 5.691, 18.367], [8.6, 5.693, 22.123], [8.409, 5.692, 20.021], [8.609, 2.209, 22.123], [0.633, 9.194, 22.31], [4.442, 0.44, 20.383], [4.529, 7.327, 20.497], [2.1, 2.198, 23.701], [8.639, 7.447, 24.074], [1.964, 7.396, 20.11], [6.198, 7.453, 24.138], [3.764, 8.659, 15.196], [11.02, 0.456, 18.668], [1.802, 2.246, 18.282], [1.815, 5.752, 18.117], [4.762, 3.95, 22.608], [7.351, 2.202, 23.705], [5.879, 9.198, 22.317], [10.121, 4.949, 13.94], [9.765, 2.19, 18.606], [6.497, 4.045, 12.459], [7.161, 7.504, 20.52], [5.679, 8.14, 14.892], [7.257, 0.37, 20.126], [0.948, 7.447, 24.133], [5.82, 3.906, 18.775], [6.202, 0.45, 24.131], [10.014, 7.445, 22.606], [6.195, 3.95, 24.137], [8.424, 9.23, 20.007], [4.768, 0.452, 22.605], [3.387, 7.446, 24.076], [7.346, 5.699, 23.709], [5.883, 2.202, 22.316], [8.343, 2.167, 20.03], [5.876, 5.701, 22.322], [3.066, 9.197, 19.95], [3.357, 9.197, 22.12], [3.032, 5.676, 20.074], [10.956, 7.584, 18.513], [6.898, 0.575, 16.568], [2.099, 9.194, 23.701], [7.955, 6.753, 14.796], [8.609, 9.197, 22.121], [3.144, 2.203, 19.959], [0.945, 3.945, 24.135], [10.019, 0.446, 22.603], [7.349, 9.198, 23.703], [4.475, 4.011, 20.456], [10.514, 7.501, 16.486], [2.095, 5.694, 23.705], [1.862, 8.587, 14.429], [8.528, 4.177, 12.888], [9.687, 5.611, 18.372], [9.763, 0.411, 20.463], [10.399, 9.67, 15.11], [6.978, 2.268, 18.574], [0.675, 0.578, 16.593], [2.767, 6.18, 12.972], [2.105, 7.792, 12.596], [4.508, 8.884, 18.534], [4.437, 2.329, 18.44], [5.774, 0.436, 18.385], [7.259, 4.012, 20.255], [3.364, 7.064, 16.331], [7.927, 3.962, 14.857], [10.902, 3.795, 16.574], [1.742, 9.191, 18.369], [5.896, 7.49, 19.086], [6.35, 0.488, 14.675], [1.955, 2.434, 15.954], [9.598, 5.589, 15.775], [4.523, 4.272, 12.794], [5.612, 2.72, 14.658], [9.739, 7.433, 20.315], [9.727, 9.295, 18.448], [6.845, 5.912, 18.604], [7.038, 8.85, 18.437]]}, "run_times": ["melt and quench of 2 cells with the learned potential PET-MAD, 64 runs (169 atoms): 2,068 to 5,326 s each on 4 vCPUs (AMD EPYC, Intel Xeon).", "r²SCAN relaxation, 127 runs (169 atoms): 461 to 5,617 s each on 16 vCPUs (AMD EPYC, Intel Xeon).", "HSE06 single point, 4 runs (169 atoms): 771 to 1,297 s each on 16 vCPUs (AMD EPYC, Intel Xeon)."]}